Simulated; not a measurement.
{"formula": "C12H18NiO4", "space_group": "P-1", "property": "refractive index and optical absorption", "method": {"name": "r²SCAN+rVV10 by independent particles, moved to HSE06's gap, without excitons, local fields, phonons or spin–orbit coupling", "program": "dft"}, "notes": ["The onsets rest on HSE06's gap, which is too narrow in such crystals, and leave out excitons, which lower a real edge and so take back much of that error, or reverse it. In our two tests, that gap lay 0.3 and 0.4 eV above the measured edge of absorption.", "Coordinates of k are in the reciprocal axes of the conventional cell."], "caution": "Some of these results are doubtful; see the notes after them.", "values": {"refractive_index_at_long_wavelengths": 1.72, "electronic_permittivity": 2.95, "refractive_index_at_589_nm": 1.75, "refractive_index_at_589_nm_by_polarisation": {"at 39° from c": 1.53, "nearly perpendicular to the ac plane": 1.83, "at 40° from a": 1.88}, "birefringence_at_long_wavelengths": 0.315, "birefringence_at_589_nm": 0.35, "abbe_number": 27, "onset_of_direct_absorption_at_1_per_μm_eV": 4.05, "onset_above_band_gap_eV": 0.4, "onset_of_direct_absorption_at_10_per_μm_eV": 4.54, "direct_absorption_at_589_nm_per_μm": 0, "efficiency_of_an_ideal_solar_cell_0.5_μm_thick_by_direct_absorption_percent": 0.0}, "structure": {"cell": {"a": 4.998, "b": 7.856, "c": 8.505, "alpha": 111.83, "beta": 91.84, "gamma": 107.03}, "sites": [["Ni", "1a", 0, 0, 0], ["H", "2i", 0.0742, 0.7908, 0.5711], ["H", "2i", 0.0769, 0.599, 0.7074], ["H", "2i", 0.2014, 0.5549, 0.0988], ["H", "2i", 0.1059, 0.0318, 0.6971], ["H", "2i", 0.2892, 0.9801, 0.5222], ["H", "2i", 0.2637, 0.5489, 0.5316], ["H", "2i", 0.3397, 0.4879, 0.7055], ["H", "2i", 0.4008, 0.7055, 0.3073], ["H", "2i", 0.427, 0.3282, 0.874], ["C", "2i", 0.2239, 0.9379, 0.6278], ["C", "2i", 0.2828, 0.5939, 0.6705], ["C", "2i", 0.3316, 0.861, 0.1585], ["C", "2i", 0.3763, 0.6868, 0.1731], ["C", "2i", 0.4723, 0.9541, 0.7446], ["C", "2i", 0.4971, 0.2099, 0.2375], ["O", "2i", 0.1134, 0.824, 0.0528], ["O", "2i", 0.2924, 0.21, 0.143]], "relaxed_in": "r²SCAN+rVV10", "starting_structure": "a measured one from the Crystallography Open Database"}, "ground_state": {"method": "r²SCAN+rVV10", "program": "dft", "energy_above_hull_meV_per_atom": 131, "magnetic_order": "none"}, "notes_on_the_results": {"notes": ["The shift to HSE06's gap, of 1.75 eV, is probably set by d or f levels. It would then be false for the other transitions, and this spectrum far from the real one.", "Every transition is moved up by 1.75 eV, which makes the least direct gap 3.71 eV, as in HSE06. The band gap in HSE06 is 3.65 eV, and without phonons nothing is absorbed between the two.", "The transition across r²SCAN+rVV10's least direct gap, at the zone-boundary point k = (0.5, −0.5, 0.5), is forbidden or nearly so: its Kane energy 2|p|²/m is under 0.01 eV. The first transition at that point whose mean Kane energy is 1 eV or more lies 1.88 eV higher.", "Direct absorption that is under 1 per μm, but can still matter in a thick piece, begins at the least direct gap of 3.71 eV.", "Some polarisation reaches 1 per μm at 4.03 eV, and each has done so by 6.43 eV. But they don't all reach it at once until 6.58 eV.", "Up to 11 eV, the mean ε₂, smoothed by 0.1 eV, has 6 peaks, of which the lowest in energy and the most prominent are 0.50 at 4.6 eV, 5.8 at 5.9 eV, 2.6 at 6.8 eV and 2.9 at 8.7 eV.", "If this gap lies between the filled and the empty d levels of Ni, HSE06 may overstate it, since in pyrite it sets such levels over 1 eV farther apart than GW does (Zhang and Jiang, 2021, Front. Chem. 9, 747972). The onsets would then be too high, and the index too low.", "The remaining notes are on the crystal's structure and ground state.", "Its volume ends 9% smaller and its cell's c ends 6% shorter than in the measured structure from which it began. The calculation leaves out thermal and zero-point expansion.", "In our tests on crystals of molecules, so narrow a gap in r²SCAN+rVV10 was typically 40 to 50% narrower than HSE06's."], "on_the_method": {"known_error": "In our test on pyrite, in which so large a shift was set by d levels, this method put the edge of absorption over 1 eV too high."}}, "run_times": {"this_property": ["HSE06 single point with band energies (35 atoms, 45 k-points, bands at 9 k-points): 28 s on 16 vCPUs (AMD EPYC).", "r²SCAN+rVV10 single point with independent-particle optics (35 atoms, 72 k-points, 36-point k-mesh for the optics, 136 bands, k·p interpolation between the k-points): 23 s on 16 vCPUs (AMD EPYC).", "r²SCAN+rVV10 single point with independent-particle optics (35 atoms, 72 k-points, 1 k-point for the optics, 50 empty bands): 19 s on 16 vCPUs (AMD EPYC).", "Together these used 19 vCPU-minutes."]}}